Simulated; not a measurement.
{"formula": "Sc2ZrRh3Si3", "space_group": "Amm2", "property": "Bader charges", "method": {"name": "r²SCAN, with Bader's analysis of the density", "program": "our DFT code", "known_error": "In our tests on over 100 crystals, our DFT code's and VASP's mean charges of an element differed by 0.01 e in the median, and by about 0.3 e at most, in perchlorates, where our DFT code's match a calculation with all the electrons."}, "notes": ["Sites are numbered by element in the order of the structure's list, and are given only where an element's atoms differ by 0.05 e or more.", "A Bader charge is not an oxidation state: in a salt it's usually smaller, and in an alloy it also counts how the atoms share the space.", "Our own script averages the atoms' charges, and gives any maximum of the density on a bond between two like atoms of a non-metal or metalloid to those atoms.", "Electrons between the atoms, as in an electride, count as an atom's unless the density has a maximum there."], "values": {"mean_charges_e": {"Sc": 1.59, "Zr": 1.64, "Rh": -1.05, "Si": -0.56}, "charges_of_unlike_sites_e": {"Si1": 0.07, "Si2": -0.87}, "mean_basin_volumes_Å3": {"Sc": 10.3, "Zr": 13.4, "Rh": 19.3, "Si": 16.6}}, "structure": {"cell": {"a": 3.841, "b": 11.31, "c": 6.54}, "sites": [["Sc", "4d", 0, 0.2118, 0], ["Zr", "2a", 0, 0, 0.3646], ["Rh", "2b", 0.5, 0, 0.0338], ["Rh", "4e", 0.5, 0.1217, 0.6654], ["Si", "2a", 0, 0, 0.7906], ["Si", "4e", 0.5, 0.1681, 0.2883]], "relaxed_in": "r²SCAN", "starting_structure": "a calculated one from the Open Quantum Materials Database"}, "ground_state": {"method": "r²SCAN", "program": "our DFT code", "energy_above_hull_meV_per_atom": 34, "magnetic_order": "none"}, "run_times": {"this_property": ["Our DFT code, r²SCAN single point with Bader charges (9 atoms, 648 k-points): 45 s on 4 vCPUs (AMD EPYC)."]}}